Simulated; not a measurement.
{"formula": "Sc3Hf3MnTe2", "space_group": "P-62m", "property": "magnetic moments under pressure", "method": {"name": "r²SCAN, from cells of slightly less and more volume with the shape and atoms relaxed, at 0 K", "program": "dft", "known_error": "In our tests of r²SCAN on three strongly magnetic metals, the net moment's fall with pressure was within 12% of the measured one in two of them, but three times too small in YFe₂, and in 29 crystals whose d ln m/d ln V was 1 or more, another meta-GGA found no magnetic order in half, and typically differed by a factor of two in the rest."}, "notes": ["The values leave out spin–orbit coupling.", "The remaining notes are on the crystal's structure and ground state.", "r²SCAN can give a metal moments that are too large, or that the real one lacks, and can choose the wrong order."], "structure": {"cell": {"a": 7.654, "c": 3.875}, "sites": [["Sc", "3f", 0.3947, 0, 0], ["Hf", "3g", 0.7681, 0, 0.5], ["Mn", "1a", 0, 0, 0], ["Te", "2d", "1/3", "2/3", 0.5]], "relaxed_in": "r²SCAN", "starting_structure": "a calculated one from the Open Quantum Materials Database"}, "values": {"log_moment_slope_with_log_volume": 1.86, "hydrostatic_bulk_modulus_GPa": 73.3}, "ground_state": {"method": "r²SCAN", "program": "dft", "energy_above_hull_meV_per_atom": 57, "magnetic_order": "ferromagnetic"}, "notes_on_the_results": {"notes": ["With 2% less and more volume (steps of 0.02 in ln V), and the shape and atoms relaxed, in the same magnetic order, the pressure changes by +1.57 and −1.36 GPa, which is a bulk modulus of 73.3 GPa. Each 1% of volume changes a by 0.15% and c by 0.69%.", "The integral of the spin density's size, which is 0.49 μB per atom, changes by −3.84% when squeezed and by +3.58% when stretched, so d ln m/d ln V is 1.86. The net moment changes by −0.110 and +0.088 μB per formula unit."]}, "run_times": {"this_property": ["r²SCAN relaxation in a fixed cell, 7 runs (9 atoms, 637 k-points, spin-polarised): from 34 s (1 step) to 77 s (4 steps) on 16 vCPUs, summing to 5.9 min."]}}